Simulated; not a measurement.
{"formula": "AgZn3Ga12", "space_group": "C2/m", "property": "relaxed structure and formation energy", "method": {"name": "r²SCAN", "program": "dft", "known_error": "On alloys and other crystals with few anions or none in our tests, it missed measured formation enthalpies by 0.05 eV per atom and volumes by 1.5% on average. Its competing phases and elements may have used any of our builds. Put on one zero, their energies agreed within 0.13 meV per atom in nine of ten, but about one magnetic run in fifty ended in another state."}, "notes": ["DFT took every step of the relaxation. No distortion of lower symmetry was looked for, except any that an order of spins or orbitals brings, so the crystal may be unstable against one.", "The hull is built from a list of measured and predicted phases of these elements, in the same method. Most of those were relaxed by a learned potential and then loosely by DFT, which in a few left the potential's cell as it was.", "In our tests the cohesive energies of 22 transition metals missed by 0.4 eV per atom on average, and a compound carries its elements' errors in proportion.", "The states at the Fermi level are averaged over about 0.1 eV.", "A label such as Zn1 counts that element's sites, in the structure's order.", "The formation energy is relative to fcc Ag, hcp Zn and α-Ga.", "Our list of phases has no other structure of this formula, so none was compared."], "caution": "Some of these results are doubtful; see the notes after them.", "structure": {"cell": {"a": 5.342, "b": 7.583, "c": 14.114, "beta": 100.87}, "sites": [["Ag", "2a", 0, 0, 0], ["Zn", "2d", 0, 0.5, 0.5], ["Zn", "4i", 0.6164, 0, 0.728], ["Ga", "2b", 0, 0.5, 0], ["Ga", "2c", 0, 0, 0.5], ["Ga", "4i", -0.1244, 0, 0.2576], ["Ga", "8j", 0.3102, 0.2499, 0.6186], ["Ga", "8j", 0.1864, 0.2609, 0.8759]], "relaxed_in": "r²SCAN", "before_relaxation": {"source": "a calculated one from the Alexandria database", "space_group": "C2/m", "cell": {"a": 6.048, "b": 7.958, "c": 12.023, "beta": 94.88}, "sites": [["Ag", "2a", 0, 0, 0], ["Zn", "2d", 0, 0.5, 0.5], ["Zn", "4i", 0.4931, 0, 0.7445], ["Ga", "2b", 0, 0.5, 0], ["Ga", "2c", 0, 0, 0.5], ["Ga", "4i", 0.0051, 0, 0.2471], ["Ga", "8j", 0.245, 0.2525, 0.6258], ["Ga", "8j", 0.2475, 0.252, 0.8736]]}}, "values": {"formation_energy_eV_per_atom": 0.123, "energy_above_hull_meV_per_atom": 133, "cohesive_energy_eV_per_atom": 2.46, "band_gap_eV": 0.0, "states_at_fermi_level_per_eV_per_atom": 0.33, "unenhanced_sommerfeld_coefficient_mJ_per_K2_per_mol_of_atoms": 0.77, "density_g_per_cm3": 6.75, "volume_Å3_per_atom": 17.55, "magnetic_order": "none", "dimensions_of_bonding": 3, "is_polar": false, "nearest_neighbours_Å": {"Ag–Ga": 2.67, "Ga–Ga": 2.67, "Zn–Ga": 2.67}, "neighbours": {"Ag": "10 Ga (2 at 2.67, 4 at 2.84 and 4 at 2.94 Å)", "Zn1": "10 Ga (2 at 2.67, 4 at 2.84 and 4 at 2.85 Å) and 2 Zn at 3.16 Å [cuboctahedron]", "Zn2": "8 Ga at 2.67 to 2.77 Å and 1 Zn at 3.16 Å", "Ga1": "2 Ag at 2.67 Å and 8 Ga (4 at 2.83 and 4 at 2.95 Å)", "Ga2": "2 Zn at 2.67 Å and 8 Ga at 2.84 Å", "Ga3": "2 Zn at 2.67 and 2.68 Å and 6 Ga (2 at 2.71, 2 at 2.88 and 2 at 2.89 Å)", "Ga4": "7 Ga (6 at 2.67 to 2.89 and 1 at 3.29 Å) and 4 Zn (2 at 2.77, 1 at 2.84 and 1 at 2.85 Å)", "Ga5": "5 Ga at 2.68 to 2.95 Å, 1 Zn at 2.74 Å and 2 Ag at 2.84 and 2.94 Å"}, "shortest_distances_of_other_pairs_Å": {"Ag–Zn": 4.0}, "lowest_mixture_of_other_formulas": [{"formula": "Ga", "share_of_atoms": 0.75}, {"formula": "AgZn2", "space_group": "Fd-3m", "share_of_atoms": 0.125, "formation_energy_eV_per_atom": -0.048, "structure_is_by_analogy": true}, {"formula": "AgZn5", "space_group": "P-62m", "share_of_atoms": 0.125, "formation_energy_eV_per_atom": -0.032, "structure_is_from": "OQMD"}], "energy_above_that_mixture_meV_per_atom": 133}, "notes_on_the_results": {"notes": ["In a separate calculation of its elastic constants at 0 K, a strain lowered the structure's energy, so it came out mechanically unstable. These values are for it undistorted.", "The crystal's relaxation moved far from the starting structure.", "Started from a learned potential's guess instead, DFT relaxes the crystal into another form, which isn't clearly lower.", "No moments survive from a start with parallel spins."]}, "run_times": {"relaxation_and_ground_state": ["The learned potential PET-MAD, first guess at the structure, which DFT may not use (16 atoms): 13 s on 4 vCPUs (AMD EPYC).", "r²SCAN single point, 3 runs (16 atoms): from 24 s (30 k-points, spin-polarised) to 25 s (120 k-points, light settings) on 4 vCPUs (Intel Xeon), summing to 74 s.", "r²SCAN single point, 5 runs (16 atoms): from 8 s (147 k-points, spin-polarised, light settings) to 29 s (400 k-points) on 16 vCPUs, summing to 81 s.", "r²SCAN relaxation, 9 runs (16 atoms): from 9 s (50 k-points, 4 steps) to 96 s (147 k-points, 31 steps) on 16 vCPUs, summing to 6.2 min.", "r²SCAN single point with band energies (16 atoms, 192 k-points, bands at 219 k-points): 14 s on 16 vCPUs (AMD EPYC).", "Together these used 2.2 vCPU-hours."]}}